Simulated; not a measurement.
{"formula": "MnCoSi", "space_group": "Pnma", "property": "lattice thermal conductivity", "of": {"temperature_K": 600}, "method": {"name": "the phonons' Boltzmann equation with three-phonon, four-phonon and isotope scattering but none by electrons or spins, and wave-like tunnelling between branches, on forces from r²SCAN", "program": "The DFT code, phono3py 4.13 and FourPhonon 1.3, with our own scripts for the force constants", "known_error": "In our test on six metals, against the lattice's part in published calculations that have the electrons' scattering, three came within 15% and three were about 2 to 4 times too high, and four carbides and nitrides that we checked for their high values were 4 to 9 times too high."}, "notes": ["The conductivity is a mean over directions, for the perfect lattice as it is at 0 K, whether or not that survives to this temperature.", "The force constants were fitted to the forces in 118 randomly displaced supercells, without the long-range forces of Born charges, which need a gap.", "The forces are those of the ferromagnetic state that was calculated, at 0 K. Heat that the spins carry is left out, and so is their scattering of phonons. That scattering would lower the lattice's part, above all where the spins are disordered.", "In r²SCAN the crystal has no gap, or one of under 0.1 eV. Heat that electrons carry, which is most of a good metal's, is left out, and so is their scattering of phonons. In our test, InAs, InSb and black phosphorus, whose calculated gaps are under 0.1 eV, came within 13% of their measured conductivities. Cu, TiC and θ-TaN came within 15% of the lattice's part in published calculations that have that scattering, but W was 4 times as high. Al was about 2 to 3.5 times as high as published even without it. TiN, HfN, TaC and NbC, which were checked for their high values, were 4 to 9 times as high as published lattice parts.", "The strongest bonds set the cubic forces' share, which says little of a loosely held atom.", "The carriers' medians are weighted by the heat that each mode carries, and that of the free path needn't be the product of the other two. These medians follow whichever modes still carry the heat, so more scattering can raise them.", "Branches are counted from the lowest at each wavevector.", "The phonons' mesh has 637 wavevectors, and a listed mode's share of the heat is that of all its equivalent wavevectors together. The modes nearest Γ also stand for the longer waves that the mesh misses, so their shares, and those of the lowest frequencies, depend on the mesh.", "Tunnelling between branches is in the conductivity, and is left out of the shares of the heat and of the medians. Tunnelling isn't calculated again for any figure in grains, with one isotope or without four-phonon scattering.", "The grains' walls are taken to scatter every phonon.", "The heat capacity and the diffusivity too are the vibrations' alone.", "The supercells' electrons are smeared by 0.2 eV, which weakens any anomaly that comes from the Fermi surface.", "Wavevectors q are in the reciprocal axes of the conventional cell.", "The remaining notes are on the crystal's structure and ground state.", "r²SCAN can give a metal moments that are too large, or that the real one lacks, and can choose the wrong order.", "r²SCAN's large moments on Mn made several metals' volumes over 5% too large in our tests."], "structure": {"cell": {"a": 5.764, "b": 3.705, "c": 6.743}, "sites": [["Mn", "4c", 0.0165, 0.25, 0.1872], ["Co", "4c", 0.1615, 0.25, 0.5581], ["Si", "4c", 0.2757, 0.25, 0.8784]], "relaxed_in": "r²SCAN", "starting_structure": "a measured one from the Crystallography Open Database"}, "values": {"conductivity_W_per_m_K": 6.2, "conductivity_by_axis_W_per_m_K": {"a": 5.1, "b": 6.4, "c": 7.2}, "isotopically_pure_conductivity_W_per_m_K": 6.2, "conductivity_in_100_nm_grains_W_per_m_K": 4.8, "lattice_thermal_diffusivity_mm2_per_s": 1.9, "isochoric_heat_capacity_MJ_per_m3_K": 3.32, "heat_carriers": {"median_free_path_nm": 16, "median_speed_km_per_s": 3.2, "median_lifetime_ps": 5.4, "percent_of_heat_capacity_that_carries_half_the_heat": 1.4}, "frequency_below_which_heat_is_carried_cm-1": {"50%": 93, "90%": 181}, "percent_of_heat_by_frequency_cm-1": {"0 to 50": 22, "50 to 75": 16, "75 to 100": 16, "100 to 125": 17, "125 to 150": 10, "150 to 175": 8, "175 to 200": 4, "200 to 225": 2, "over 225": 4}, "percent_of_heat_by_branch": {"1": 21, "2": 20, "3": 28, "4": 6, "5": 5, "6": 3, "7 to 36": 16}, "modes_that_carry_the_most_heat": [{"branch": 3, "at": "q = (0, 0, 1/7)", "equivalent_wavevectors": 2, "frequency_cm-1": 49, "speed_km_per_s": 6.8, "lifetime_ps": 30, "percent_of_heat": 3.7}, {"branch": 3, "at": "q = (1/7, 1/13, 1/7)", "equivalent_wavevectors": 8, "frequency_cm-1": 85, "speed_km_per_s": 6.2, "lifetime_ps": 6.9, "percent_of_heat": 2.3}, {"branch": 3, "at": "q = (1/7, 0, 1/7)", "equivalent_wavevectors": 4, "frequency_cm-1": 71, "speed_km_per_s": 6.3, "lifetime_ps": 12, "percent_of_heat": 2.3}, {"branch": 3, "at": "q = (0, 1/13, 0)", "equivalent_wavevectors": 2, "frequency_cm-1": 43, "speed_km_per_s": 6.1, "lifetime_ps": 23, "percent_of_heat": 2.1}, {"branch": 3, "at": "q = (0, 1/13, 1/7)", "equivalent_wavevectors": 4, "frequency_cm-1": 70, "speed_km_per_s": 6.8, "lifetime_ps": 9.6, "percent_of_heat": 2.0}, {"branch": 3, "at": "q = (1/7, 0, 0)", "equivalent_wavevectors": 2, "frequency_cm-1": 47, "speed_km_per_s": 5.5, "lifetime_ps": 18, "percent_of_heat": 1.8}, {"branch": 2, "at": "q = (0, 1/13, 0)", "equivalent_wavevectors": 2, "frequency_cm-1": 29, "speed_km_per_s": 4.1, "lifetime_ps": 36, "percent_of_heat": 1.6}, {"branch": 3, "at": "q = (1/7, 1/13, 0)", "equivalent_wavevectors": 4, "frequency_cm-1": 68, "speed_km_per_s": 6.0, "lifetime_ps": 8.1, "percent_of_heat": 1.5}], "heat_capacity_weighted_anharmonic_linewidth_percent_of_frequency": 1.8, "cubic_forces_at_classical_thermal_displacements_percent_of_harmonic": 22, "four_phonon_percent_of_heat_carrying_phonons_scattering": 8, "tunnelling_percent_of_conductivity": 4}, "ground_state": {"method": "r²SCAN", "program": "dft", "energy_above_hull_meV_per_atom": 0, "magnetic_order": "ferromagnetic"}, "notes_on_the_results": {"notes": ["The conductivity would be 9% higher without four-phonon scattering, and unchanged in the relaxation-time approximation.", "Our own correction for the longest sound waves, which phono3py's mesh samples poorly, gives 11% of the conductivity.", "A separate calculation of its harmonic spectrum, by frozen waves, found no imaginary mode at its own wavevectors."]}, "run_times": {"this_property": ["Drawing of randomly displaced supercells: 2 s on 4 vCPUs (Intel Xeon).", "r²SCAN single point, 122 runs (spin-polarised): from 35 s (36 atoms, 48 k-points) to 3.0 min (60 atoms, 42 k-points) on 16 vCPUs, summing to 2.9 h.", "phono3py and FourPhonon, phonon Boltzmann transport with three-phonon scattering and randomly sampled four-phonon processes, after a fit of force constants to given forces (12 atoms, 637 three-phonon q-points): 2.8 min on 16 vCPUs (AMD EPYC).", "Together these used 46 vCPU-hours."]}}